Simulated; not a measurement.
{"formula": "FeP3O9", "space_group": "P2_12_12_1", "property": "magnetic ground state among collinear orders", "method": {"name": "r²SCAN+U (U = 2.5 eV on Fe)", "program": "dft", "known_error": "On oxides and halides with a U in our tests, it told rightly whether a magnet has a net moment or is an antiferromagnet in 158 of 184, missed measured ordered moments by 0.3 μB on average, and gave an order to 10 of 11 that really have none. Its competing phases and elements may have used any of our builds. Put on one zero, their energies agreed within 0.13 meV per atom in nine of ten, but about one magnetic run in fifty ended in another state."}, "notes": ["The moments are spins alone, and a site's is that within a sphere whose radius is about 0.4 of its atom's shortest bond.", "A label such as O2 counts that element's sites, in the structure's order.", "In our tests on oxides, the gap in r²SCAN with a U missed measured ones by 0.5 eV on average, and was about as often too wide as too narrow."], "caution": "Some of these results are doubtful; see the notes after them.", "structure": {"cell": {"a": 8.403, "b": 8.496, "c": 8.55}, "sites": [["Fe", "4a", 0.133, 0.1407, 0.1466], ["P", "4a", 0.0333, 0.6788, 0.6906], ["P", "4a", 0.181, 0.5124, 0.1879], ["P", "4a", 0.2021, 0.1946, 0.5493], ["O", "4a", 0.042, 0.2239, 0.6455], ["O", "4a", 0.0941, 0.1223, 0.9165], ["O", "4a", 0.1, 0.5952, 0.32], ["O", "4a", 0.1001, 0.3731, 0.1184], ["O", "4a", 0.1345, 0.8128, 0.6375], ["O", "4a", 0.1442, 0.5349, 0.7439], ["O", "4a", 0.1549, 0.1619, 0.3852], ["O", "4a", 0.1907, 0.9146, 0.1359], ["O", "4a", 0.2197, 0.6339, 0.0513]], "relaxed_in": "r²SCAN+U (U = 2.5 eV on Fe)", "starting_structure": "a calculated one from the Alexandria database"}, "values": {"magnetic_order": "antiferromagnetic", "kind_of_order_is_decided_in_this_method": true, "net_moment_μB_per_formula_unit": 0.0, "site_moments_μB": {"Fe": [4.1, -4.1], "O2": [0.06, -0.06], "O3": [0.06, -0.06], "O4": [0.06, -0.06], "O5": [0.07, -0.07], "O7": [0.04, -0.04], "O8": [0.06, -0.06]}, "list_of_orders": [{"order": "the ground state's order (spins opposed in none of the Fe–Fe pairs at 5.12 Å and all at 5.23 Å)", "energy_meV_per_magnetic_atom": -1.7}, {"order": "spins opposed in half of the Fe–Fe pairs at 5.12 Å and all at 5.23 Å", "energy_meV_per_magnetic_atom": -1.6}, {"order": "spins opposed in all of the Fe–Fe pairs at 5.12 Å and half at 5.23 Å", "energy_meV_per_magnetic_atom": -1.4}, {"order": "spins opposed in all of the Fe–Fe pairs at 5.12 Å and all at 5.23 Å", "energy_meV_per_magnetic_atom": -1.4}, {"order": "parallel spins", "energy_meV_per_magnetic_atom": 0}]}, "ground_state": {"method": "r²SCAN+U", "program": "dft", "energy_above_hull_meV_per_atom": 8}, "notes_on_the_results": {"notes": ["By their coarse meshes of k-points, the list's energies can be several meV off.", "The crystal lies 8 meV per atom above another structure of this formula, a measured one (COD 1520966) in space group Cc.", "Spins are parallel out to 5.12 Å, and opposed in all of the Fe–Fe pairs at 5.23 Å and in all at 5.28 Å. The spins form alternating (010) layers, 1.9 to 2.4 Å apart.", "This is the lowest state found from 12 collinear starts. The list's distances and energies, per Fe, are from rougher runs with fewer k-points, on the structure relaxed from parallel spins. With the full k-points, and relaxed only where that promised a gain, this state lies 1.7 meV per Fe below parallel spins. Relaxing this order promised next to no gain, so its structure is the one to which the parallel start relaxed. The list leaves out further states, from −1.3 up."]}}